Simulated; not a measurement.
{"series": "Wet etching by water, with 1 further water molecule: MH–H with two M′H₃ groups", "what_changes": "the elements M and M′", "about": "These values are gathered from the members' own records, and the series may have further members that aren't given here. A pair of members is compared in the methods that have both. The methods disagree on it if two put it in opposite orders, each by more than any stated margin, and it's otherwise too close to tell if one is within that margin. Signs are counted likewise. A percentage is null where the mean size is within the margin. Agreement between methods doesn't show that they're right.", "quantities": [{"quantity": "the free-energy barrier at 25 °C, in kJ/mol, as the largest rise from the separate reactants, their complex or an intermediate", "methods_and_checks": ["Each cluster is a free molecule, whose name gives the bond that breaks after a dash, or as atoms 1 and 2 of its SMILES, and one step's rate isn't a film's etch rate. The functionals' values are def2-TZVPD single points by PySCF 2.15.1, in SMD water unless another continuum is named, on B3LYP-D4's structures, which a learned potential proposed, and with B3LYP-D4's vibrations. Any CCSD(T) is Psi4 1.11's DLPNO, with MP2's correction to the basis limit and ωB97M-V's solvation. The separate reactants are the cluster alone, and the etchant with its waters, each at 1 mol/L but for water, which is pure. Every method's barrier is along the path whose top is the lowest found by ωB97M-V, though it may start from a minimum beside that path, and every method's highest free energy is on that same path, which needn't be the lowest by the other methods. These calculations missed their check against measurements. ωB97M-V's barriers are 13 kJ/mol (17%) off on average for molecules in water, and order 49 of 53 clearly different pairs rightly, but its differences are about as far off as the measured ones are large. Against films' etch rates it's 27 kJ/mol (30%) off for Si, Ge and their compounds, and 44 (54%) too low for metals' oxides. It orders only 24 of 35 clear pairs of films rightly, and wrongly makes nitride faster than silica in dilute HF, and Ge slower than Si in H₂O₂."], "members": [{"member": "SiH(SiH₃)₂–H", "note": "Direct.", "ωB97M-V": 164.4, "PBE0-D3(BJ)": 152.5, "r²SCAN-D4": 143.3, "LC-ωPBE-D3(BJ)": 167.8, "CCSD(T)": 176.9, "ωB97M-V in C-PCM": 166.7}, {"member": "GeH(GeH₃)₂–H", "note": "Direct.", "ωB97M-V": 211.9, "PBE0-D3(BJ)": 205.3, "r²SCAN-D4": 202.0, "LC-ωPBE-D3(BJ)": 220.4, "ωB97M-V in C-PCM": 214.6}], "agreement": {"margin": 4.0, "all methods": {"on_each_member's_sign": {"agree": 2, "disagree": 0}, "on_each_pair's_order": {"agree": 1, "disagree": 0}}, "PBE0-D3(BJ) against ωB97M-V": {"on_each_member's_sign": {"agree": 2, "disagree": 0}, "on_each_pair's_order": {"agree": 1, "disagree": 0}, "mean_difference": -9.25, "mean_absolute_difference_as_percent_of_the_mean_size": 4.9, "mean_absolute_difference_in_changes_between_members_as_percent_of_their_mean_size": 11.2}, "r²SCAN-D4 against ωB97M-V": {"on_each_member's_sign": {"agree": 2, "disagree": 0}, "on_each_pair's_order": {"agree": 1, "disagree": 0}, "mean_difference": -15.5, "mean_absolute_difference_as_percent_of_the_mean_size": 8.2, "mean_absolute_difference_in_changes_between_members_as_percent_of_their_mean_size": 23.6}, "LC-ωPBE-D3(BJ) against ωB97M-V": {"on_each_member's_sign": {"agree": 2, "disagree": 0}, "on_each_pair's_order": {"agree": 1, "disagree": 0}, "mean_difference": 5.95, "mean_absolute_difference_as_percent_of_the_mean_size": 3.2, "mean_absolute_difference_in_changes_between_members_as_percent_of_their_mean_size": 10.7}, "ωB97M-V in C-PCM against ωB97M-V": {"on_each_member's_sign": {"agree": 2, "disagree": 0}, "on_each_pair's_order": {"agree": 1, "disagree": 0}, "mean_difference": 2.5, "mean_absolute_difference_as_percent_of_the_mean_size": 1.3, "mean_absolute_difference_in_changes_between_members_as_percent_of_their_mean_size": 0.8}}}, {"quantity": "the path's highest free energy above the separate reactants at 25 °C, in kJ/mol", "methods_and_checks": ["Each cluster is a free molecule, whose name gives the bond that breaks after a dash, or as atoms 1 and 2 of its SMILES, and one step's rate isn't a film's etch rate. The functionals' values are def2-TZVPD single points by PySCF 2.15.1, in SMD water unless another continuum is named, on B3LYP-D4's structures, which a learned potential proposed, and with B3LYP-D4's vibrations. Any CCSD(T) is Psi4 1.11's DLPNO, with MP2's correction to the basis limit and ωB97M-V's solvation. The separate reactants are the cluster alone, and the etchant with its waters, each at 1 mol/L but for water, which is pure. Every method's barrier is along the path whose top is the lowest found by ωB97M-V, though it may start from a minimum beside that path, and every method's highest free energy is on that same path, which needn't be the lowest by the other methods. These calculations missed their check against measurements. ωB97M-V's barriers are 13 kJ/mol (17%) off on average for molecules in water, and order 49 of 53 clearly different pairs rightly, but its differences are about as far off as the measured ones are large. Against films' etch rates it's 27 kJ/mol (30%) off for Si, Ge and their compounds, and 44 (54%) too low for metals' oxides. It orders only 24 of 35 clear pairs of films rightly, and wrongly makes nitride faster than silica in dilute HF, and Ge slower than Si in H₂O₂."], "members": [{"member": "SiH(SiH₃)₂–H", "ωB97M-V": 164.4, "PBE0-D3(BJ)": 152.5, "r²SCAN-D4": 143.3, "LC-ωPBE-D3(BJ)": 167.8, "CCSD(T)": 176.9, "ωB97M-V in C-PCM": 166.7}, {"member": "GeH(GeH₃)₂–H", "ωB97M-V": 211.9, "PBE0-D3(BJ)": 205.3, "r²SCAN-D4": 202.0, "LC-ωPBE-D3(BJ)": 220.4, "ωB97M-V in C-PCM": 214.6}], "agreement": {"margin": 4.0, "all methods": {"on_each_member's_sign": {"agree": 2, "disagree": 0}, "on_each_pair's_order": {"agree": 1, "disagree": 0}}, "PBE0-D3(BJ) against ωB97M-V": {"on_each_member's_sign": {"agree": 2, "disagree": 0}, "on_each_pair's_order": {"agree": 1, "disagree": 0}, "mean_difference": -9.25, "mean_absolute_difference_as_percent_of_the_mean_size": 4.9, "mean_absolute_difference_in_changes_between_members_as_percent_of_their_mean_size": 11.2}, "r²SCAN-D4 against ωB97M-V": {"on_each_member's_sign": {"agree": 2, "disagree": 0}, "on_each_pair's_order": {"agree": 1, "disagree": 0}, "mean_difference": -15.5, "mean_absolute_difference_as_percent_of_the_mean_size": 8.2, "mean_absolute_difference_in_changes_between_members_as_percent_of_their_mean_size": 23.6}, "LC-ωPBE-D3(BJ) against ωB97M-V": {"on_each_member's_sign": {"agree": 2, "disagree": 0}, "on_each_pair's_order": {"agree": 1, "disagree": 0}, "mean_difference": 5.95, "mean_absolute_difference_as_percent_of_the_mean_size": 3.2, "mean_absolute_difference_in_changes_between_members_as_percent_of_their_mean_size": 10.7}, "ωB97M-V in C-PCM against ωB97M-V": {"on_each_member's_sign": {"agree": 2, "disagree": 0}, "on_each_pair's_order": {"agree": 1, "disagree": 0}, "mean_difference": 2.5, "mean_absolute_difference_as_percent_of_the_mean_size": 1.3, "mean_absolute_difference_in_changes_between_members_as_percent_of_their_mean_size": 0.8}}}, {"quantity": "the free energy of the whole reaction with the neutral reagent, between separate molecules with no explicit water at 25 °C, in kJ/mol", "methods_and_checks": ["Each cluster is a free molecule, whose name gives the bond that breaks after a dash, or as atoms 1 and 2 of its SMILES, and one step's rate isn't a film's etch rate. The functionals' values are def2-TZVPD single points by PySCF 2.15.1, in SMD water unless another continuum is named, on B3LYP-D4's structures, which a learned potential proposed, and with B3LYP-D4's vibrations. Any CCSD(T) is Psi4 1.11's DLPNO, with MP2's correction to the basis limit and ωB97M-V's solvation. The separate reactants are the cluster alone, and the etchant with its waters, each at 1 mol/L but for water, which is pure.", "Against eight measured equilibria, ωB97M-V's net reactions are 28 kJ/mol (109%) too favourable for the four in which HF replaces a borate's OH, and 6 (47%) off on average for the rest."], "members": [{"member": "SiH(SiH₃)₂–H", "ωB97M-V": -41.3, "PBE0-D3(BJ)": -34.7, "r²SCAN-D4": -45.9, "LC-ωPBE-D3(BJ)": -37.4, "CCSD(T)": -39.3, "ωB97M-V in C-PCM": -48.6}, {"member": "GeH(GeH₃)₂–H", "ωB97M-V": 6.4, "PBE0-D3(BJ)": 11.6, "r²SCAN-D4": 1.1, "LC-ωPBE-D3(BJ)": 10.6, "CCSD(T)": 9.6, "ωB97M-V in C-PCM": 5.1}], "agreement": {"margin": 4.0, "all methods": {"on_each_member's_sign": {"agree": 1, "disagree": 0, "too_close_to_tell": 1}, "on_each_pair's_order": {"agree": 1, "disagree": 0}}, "PBE0-D3(BJ) against ωB97M-V": {"on_each_member's_sign": {"agree": 2, "disagree": 0}, "on_each_pair's_order": {"agree": 1, "disagree": 0}, "mean_difference": 5.9, "mean_absolute_difference_as_percent_of_the_mean_size": 24.7, "mean_absolute_difference_in_changes_between_members_as_percent_of_their_mean_size": 2.9}, "r²SCAN-D4 against ωB97M-V": {"on_each_member's_sign": {"agree": 1, "disagree": 0, "too_close_to_tell": 1}, "on_each_pair's_order": {"agree": 1, "disagree": 0}, "mean_difference": -4.95, "mean_absolute_difference_as_percent_of_the_mean_size": 20.8, "mean_absolute_difference_in_changes_between_members_as_percent_of_their_mean_size": 1.5}, "LC-ωPBE-D3(BJ) against ωB97M-V": {"on_each_member's_sign": {"agree": 2, "disagree": 0}, "on_each_pair's_order": {"agree": 1, "disagree": 0}, "mean_difference": 4.05, "mean_absolute_difference_as_percent_of_the_mean_size": 17.0, "mean_absolute_difference_in_changes_between_members_as_percent_of_their_mean_size": 0.6}, "CCSD(T) against ωB97M-V": {"on_each_member's_sign": {"agree": 2, "disagree": 0}, "on_each_pair's_order": {"agree": 1, "disagree": 0}, "mean_difference": 2.6, "mean_absolute_difference_as_percent_of_the_mean_size": 10.9, "mean_absolute_difference_in_changes_between_members_as_percent_of_their_mean_size": 2.5}, "ωB97M-V in C-PCM against ωB97M-V": {"on_each_member's_sign": {"agree": 2, "disagree": 0}, "on_each_pair's_order": {"agree": 1, "disagree": 0}, "mean_difference": -4.3, "mean_absolute_difference_as_percent_of_the_mean_size": 18.0, "mean_absolute_difference_in_changes_between_members_as_percent_of_their_mean_size": 12.6}}}]}